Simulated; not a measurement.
{"formula": "NiIr4", "space_group": "R-3m", "property": "phonon-limited electrical resistivity", "method": {"name": "An attempt at harmonic phonons and their coupling to the electrons by linear response in r²SCAN, without spin–orbit coupling, and then at the Boltzmann equation, whose result our own script scales to the converged plasma energy", "program": "dft", "known_error": "In our tests it gave 0.35 to 1.6 times the measured resistivities of 37 compounds, and typically 0.85 times."}, "notes": ["Its metals are perfectly ordered here, and a real alloy of them may not be. The resistivity is the ordered model's. Scattering by disorder is left out, and can far outweigh the phonons', so the disordered alloy's may be many times higher.", "Spin fluctuations are left out, and if they are strong here they would add to the resistivity. Spin–orbit coupling is left out, which may matter with Ir.", "The remaining notes are on the crystal's structure and ground state.", "Another structure of this formula, one from Alexandria in space group I4/m, lies 12 meV per atom below the crystal.", "r²SCAN can give a metal moments that are too large, or that the real one lacks, and can choose the wrong order."], "caution": "Some of these results are doubtful; see the notes after them.", "structure": {"cell": {"a": 2.699, "c": 32.373}, "sites": [["Ni", "3a", 0, 0, 0], ["Ir", "6c", 0, 0, 0.201], ["Ir", "6c", 0, 0, 0.3969]], "relaxed_in": "r²SCAN", "starting_structure": "a calculated one from the Alexandria database"}, "values": {"resistivity_300K_microohm_cm": null}, "ground_state": {"method": "r²SCAN", "program": "dft", "energy_above_hull_meV_per_atom": 28, "magnetic_order": "ferromagnetic", "kind_of_order_is_decided_in_this_method": false}, "notes_on_the_results": {"notes": ["No value is given. The ground state has moments, which a run in PBEsol didn't keep, and this calculation is of the crystal without them.", "The run's numbers follow all the same. They may be far off.", "The DFT code relaxed the crystal again in r²SCAN, where its volume is 0.4% smaller. Linear response gave its harmonic phonons and their coupling to the electrons, on a mesh that stands for a supercell 13 Å wide. The electrons' smearing of 0.4 eV, with which the phonons were calculated, can hide a weak charge-density wave. For the sums over the Fermi surface, the phonons and their coupling were interpolated onto a much denser mesh.", "By the Boltzmann equation, phonons give a perfect crystal 7.54 μΩ cm at 300 K, as the inverse of its mean conductivity. It is 7.14 in the plane of a and b, and 8.51 along c.", "Carriers, in r²SCAN: a plasma energy of 8.48 eV, 1.07 states per eV per atom at the Fermi level, and a root mean square speed of 0.59 × 10⁶ m/s. The plasma energy is a root mean square over directions. It is 8.74 in the plane of a and b, and 7.94 along c.", "Scattering: λ = 0.43, and λ_tr = 0.48 with each collision counted by how much it turns the current. Half of λ_tr comes from phonons under 18.0 meV. The lifetime, by Drude's formula, is 9.02 fs.", "In μΩ cm, the resistivity is 1207 λ_tr over the square of the plasma energy in eV, times 0.96 for how fully 300 K excites the phonons, and times 0.98 for the rest: the current favours the states that scatter least, and the bands change within kT of the Fermi level. With only the temperature and the phonons' excitation changed, as in Ziman's formula, it rises by 0.363% per K at 300 K, and falls to 1.10 μΩ cm at 77 K, where that formula errs high. Half of the resistivity at 77 K comes from phonons under 17.4 meV.", "The mean free path, weighted by the current, is 6.42 nm. A square wire 8 nm wide along a, the best of three directions at right angles, would have 11.2 μΩ cm, if its walls scatter every electron diffusely. Wires in other directions may differ: in our two tests on cubic metals, they gave up to 7% more in NiAl, and about twice as much in ReO₃.", "By Drude's formula, the resistivity is scaled from the plasma energy on the Fermi surface's mesh to the converged one. The mean free path isn't scaled, and its change with the mesh isn't given. With an eighth of the points on the mesh for the Fermi surface, the resistivity comes out 1% lower, and the wire's differs by 1%. The full mesh's density of states is within 3% of the converged one. The phonons' own mesh wasn't refined. The phonons were calculated directly at none of the wavevectors that would double the primitive cell, so an instability there could be missed.", "The remaining notes are on the crystal's structure and ground state.", "The magnetic order is undecided, since the lowest states are too close to rank with confidence."]}, "run_times": {"this_property": ["r²SCAN single point, 2 runs (5 atoms): 7 s (169 k-points) and 22 s (1,568 k-points) on 4 vCPUs (Intel Xeon).", "r²SCAN relaxation (5 atoms, 675 k-points, 5 steps): 21 s on 4 vCPUs (Intel Xeon).", "r²SCAN DFPT electron–phonon coupling with its ground state, Boltzmann resistivity and Eliashberg equations (5 atoms, 675 k-points, 25-point q-mesh, 5,400-point fine k- and q-mesh): 32 min on 60 vCPUs (Intel Xeon).", "Together these used 32 vCPU-hours."]}}